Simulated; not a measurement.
{"formula": "UNpO4", "space_group": "R-3m", "property": "Bader charges", "method": {"name": "r²SCAN+U (U = 1 eV on uranium and 1 eV on Np), with Bader's analysis of the density", "program": "our DFT code", "known_error": "In our tests on over 100 crystals, our DFT code's and VASP's mean charges of an element differed by 0.01 e in the median, and by about 0.3 e at most, in perchlorates, where our DFT code's match a calculation with all the electrons."}, "notes": ["A Bader charge is not an oxidation state: in a salt it's usually smaller, and in an alloy it also counts how the atoms share the space.", "Our own script averages the atoms' charges, and gives any maximum of the density on a bond between two like atoms of a non-metal or metalloid to those atoms.", "The values leave out spin–orbit coupling.", "The remaining notes are on the crystal's structure and ground state.", "The ground state's moments on uranium and neptunium are the spins alone, without the orbital moments that spin–orbit coupling brings. The real moments on uranium and neptunium, and their order, may be quite different, or they may vanish.", "An order of f orbitals can distort a crystal far more here than it really does.", "In our tests on UO₂, CeO₂ and CeF₃, the gap in r²SCAN+U was about 1 to 3 eV too narrow (against the measured gaps in Chen and Kaltsoyannis, J. Phys. Chem. C 126, 11426, 2022; Lukens et al., Chemical Science, 2023; and Itoh et al., Journal of Luminescence, 2009).", "r²SCAN+U can choose the wrong magnetic order, or give one to a crystal that really has none."], "caution": "The crystal's structure or ground state is in some doubt; see the notes after the results.", "values": {"mean_charges_e": {"U": 2.64, "Np": 2.56, "O": -1.3}, "mean_basin_volumes_Å3": {"U": 16.0, "Np": 15.7, "O": 12.4}}, "structure": {"cell": {"a": 3.848, "c": 19.035}, "sites": [["U", "3a", 0, 0, 0], ["Np", "3b", 0, 0, 0.5], ["O", "6c", 0, 0, 0.1254], ["O", "6c", 0, 0, 0.3752]], "relaxed_in": "r²SCAN+U (U = 1 eV on uranium and 1 eV on Np)", "starting_structure": "a calculated one from the Alexandria database"}, "ground_state": {"method": "r²SCAN+U", "program": "our DFT code", "energy_above_hull_meV_per_atom": 7, "magnetic_order": "ferromagnetic"}, "notes_on_the_results": {"notes": ["The remaining notes are on the crystal's structure and ground state.", "An order of the f orbitals strains the crystal by up to 1.2% and shifts atoms by up to 0.02 Å, which is averaged out in the structure that is given."]}, "run_times": {"this_property": ["Our DFT code, r²SCAN+U single point with Bader charges (6 atoms, 480 k-points, spin-polarised): 2.0 min on 4 vCPUs (Intel Xeon)."]}}